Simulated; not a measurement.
{"formula": "Mg2SeBr2", "space_group": "R-3m", "property": "effective masses", "method": {"name": "r²SCAN+rVV10 without spin–orbit coupling or phonons, as the bare bands' conductivity masses, averaged over each edge's carriers at 300 K", "program": "The DFT code and BoltzTraP2 26.3.1", "known_error": "In our tests against HSE06 with spin–orbit coupling, r²SCAN's mean masses were 8% off for the electrons of 12 semiconductors and 13% off for the holes of nine, which were mostly too light."}, "notes": ["A carrier's mass is the harmonic mean over directions.", "The distance to the next band is the least at one k-point, among the states within 0.1 eV of the edge.", "Spin–orbit coupling splits a degenerate valence top, and can make the holes' density-of-states mass lighter.", "Values are capped at 50 mₑ. A heavier mass is only rough, and the interpolation's noise can make it far too light.", "Coordinates of k are in the reciprocal axes of the conventional cell.", "The remaining notes are on the crystal's structure and ground state.", "The gap in r²SCAN+rVV10 is typically 20 to 30% too narrow, by our tests."], "structure": {"cell": {"a": 3.842, "c": 28.182}, "sites": [["Mg", "6c", 0, 0, 0.3895], ["Se", "3a", 0, 0, 0], ["Br", "6c", 0, 0, 0.2243]], "relaxed_in": "r²SCAN+rVV10", "starting_structure": "a calculated one from the Alexandria database"}, "values": {"electron_mass_mₑ": 0.48, "electron_masses_by_direction_mₑ": {"in the ab plane": 0.35, "along c": 1.6}, "electron_density_of_states_mass_mₑ": 1.2, "effective_density_of_conduction_states_at_300_K_per_cm3": 3.4e+19, "conduction_bottom_at": "zone-boundary point k = (0.5, 0, 0.5)", "distance_to_the_next_conduction_band_eV": 1.58, "hole_mass_mₑ": 1.2, "hole_masses_by_direction_mₑ": {"in the ab plane": 0.83, "along c": "over 50"}, "hole_density_of_states_mass_mₑ": 3.7, "effective_density_of_valence_states_at_300_K_per_cm3": 1.8e+20, "valence_top_at": "Γ", "distance_to_the_next_valence_band_eV": 0.0}, "ground_state": {"method": "r²SCAN+rVV10", "program": "dft", "energy_above_hull_meV_per_atom": 2, "magnetic_order": "none"}, "notes_on_the_results": {"notes": ["Holes, whose edge lies at Γ: 0.83 mₑ in the ab plane and 1000 along c, with a harmonic mean of 1.24. Their density-of-states mass, with all bands and valleys, is 3.70 mₑ. Two bands meet at the edge, to within 5 meV."]}, "run_times": {"this_property": ["r²SCAN+rVV10 single point with band energies, 5 runs (5 atoms, 100 k-points): from 5 s (bands at 1 k-point) to 12 s (bands at 253 k-points) on 4 vCPUs (AMD EPYC), summing to 39 s.", "r²SCAN+rVV10 single point with band energies, 2 runs (5 atoms, 100 k-points, bands at 320 k-points): 6 to 8 s each on 16 vCPUs (AMD EPYC).", "BoltzTraP2, band interpolation and Boltzmann transport (5 atoms, 3 bands, 691 irreducible k-points): 47 s on 4 vCPUs (AMD EPYC).", "Together these used 9.5 vCPU-minutes."]}}